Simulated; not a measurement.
{"title": "H* + H* → H₂(g), at neighbouring atoms of two dimers in one row (Si–H and Si–H) on Si₀.₇₅Ge₀.₂₅(001)-2×1, strained to the lattice of Si (−1.0%)", "sort": "recombinative desorption", "process": "epitaxy on Si₀.₇₅Ge₀.₂₅ from the vapour, or its doping, pretreatment or contamination", "equation": "H* + H* → H₂(g)", "surface": "Si₀.₇₅Ge₀.₂₅(001)-2×1, strained to the lattice of Si (−1.0%): rows of dimers, eight to a cell. It is clean but for the reacting site. The site is neighbouring atoms of two dimers in one row (Si and Si), which each bear H. In the equation, * marks a group on the surface.", "series": [{"series": "recombinative desorption, as the crystal changes (reaction: H* + H* → H₂(g); face: (001)-2×1; cover of the other sites: none; strain: that of growth on Si; at neighbouring atoms of two dimers in one row (Si–H and Si–H))", "what_changes": "the crystal", "here": "Si₀.₇₅Ge₀.₂₅"}, {"series": "recombinative desorption, as the site changes (reaction: H* + H* → H₂(g); crystal: Si₀.₇₅Ge₀.₂₅; face: (001)-2×1; cover of the other sites: none; strain: that of growth on Si)", "what_changes": "the site", "here": "at neighbouring atoms of two dimers in one row (Si–H and Si–H)"}, {"series": "recombinative desorption, as the reaction changes (crystal: Si₀.₇₅Ge₀.₂₅; face: (001)-2×1; cover of the other sites: none; site: neighbouring atoms of two dimers in one row; strain: that of growth on Si)", "what_changes": "the reaction", "here": "H* + H* → H₂(g), at neighbouring atoms of two dimers in one row (Si–H and Si–H)"}, {"series": "recombinative desorption, as the cover of the other sites changes (reaction: H* + H* → H₂(g); crystal: Si₀.₇₅Ge₀.₂₅; face: (001)-2×1; strain: that of growth on Si; at neighbouring atoms of two dimers in one row (Si–H and Si–H))", "what_changes": "the cover of the other sites", "here": "none"}, {"series": "recombinative desorption, as the site's atoms change (reaction: H* + H* → H₂(g); crystal: Si₀.₇₅Ge₀.₂₅; face: (001)-2×1; cover of the other sites: none; site: neighbouring atoms of two dimers in one row; strain: that of growth on Si)", "what_changes": "the site's atoms", "here": "at neighbouring atoms of two dimers in one row (Si–H and Si–H)"}, {"series": "recombinative desorption, as the strain changes (reaction: H* + H* → H₂(g); crystal: Si₀.₇₅Ge₀.₂₅; face: (001)-2×1; cover of the other sites: none; at neighbouring atoms of two dimers in one row (Si–H and Si–H))", "what_changes": "the strain", "here": "that of growth on Si"}], "method": {"slab": "The slab has 7 atomic layers, and was built, before its strain, at the weighted mean of the r²SCAN+rVV10 lattice constants of Si and Ge. Its atoms are in one fixed random arrangement, apart from the site's, and other arrangements would give other values. Its lowest two layers are held, as is the underside's ending of H. The top's reconstruction and cover were chosen, and weren't tested against others. For this record DFT relaxed all but the 64 held atoms of the slab's 146 (Ge₂₈Si₈₄H₃₄), in a periodic cell of 15.37 by 15.37 Å at 90° (2.36 nm²) that is 22.5 Å high.", "dft": "Plane-wave PAW DFT in our DFT code, with a cutoff of 510 eV (around which the plane waves fade out), the single k-point (0.25, 0.25), Gaussian smearing of 0.02 eV and a dipole correction. Each gas is one molecule in a box, at the same cutoff. Structures were converged on r²SCAN+rVV10's own forces, to 0.03 eV/Å unless a doubt says otherwise, by our optimiser, in which a learned potential only chooses the next point. Each energy is then a single point with a search for lower electronic states, magnetic ones included. The values in HSE06-D3(BJ), rev-vdW-DF2 and RPBE are such single points on r²SCAN+rVV10's structures, and not those methods' own minima or saddles. RPBE has no dispersion term, so can put a state that dispersion binds, as it does a large adsorbed molecule, far too high.", "search": "Paths were searched with the potential PET-MAD (PET-MAD-S 1.6, learned from r²SCAN without spin), with D3(BJ) added. From 1 choice of reacting atoms it relaxed 96 poses with the bonds half made, tried to climb from 2 of them to saddles, and drove the bonds from 10 other starts, and found 12 paths, repeats included. One of the lowest paths was then tried in DFT. Each saddle has a negative curvature in DFT, and was followed down on both sides. A lower path, or another reaction altogether, may exist.", "zero_point_terms": "They are harmonic, from the vibrations of 9 atoms at and around the reacting bonds, with all the others held. Each is for r²SCAN+rVV10's own states, and needn't suit a method whose value is between others."}, "known_errors": ["This sort of step missed our check against measurements. Against 6 measured barriers to the desorption of H₂ from Si, Ge and diamond, and of HCl and HBr from Ge, with zero-point terms added and the lowest of our mechanisms for each, r²SCAN+rVV10 was off by 0.33 eV on average (15% of their mean size), and too high in 4. On the same structures the error was 0.34 eV (15%) in HSE06-D3(BJ), 0.43 eV (19%) in rev-vdW-DF2, 0.49 eV (21%) in RPBE. Of 8 differences over 0.3 eV between those cases, r²SCAN+rVV10 had the right sign in 8, and was off by 0.63 eV (39%) on average. Most of the references rest on desorption peaks with an assumed prefactor, and are uncertain by about 15%. The largest misses, on diamond, are each for one mechanism. ", "In 94 random steps of this kind, a second search with two to four times the tries found a path more than 0.1 eV lower, or one with no barrier, in 6, where barriers averaged 1.0 eV. Six slower ones hadn't ended, and neither search can find a mechanism that wasn't among its routes.", "On our structures, mostly of non-metals, VASP's single points repeated 133 of r²SCAN+rVV10's barriers to 0.008 eV on average (1% of their mean size), and 159 reaction energies to 0.012 eV (1%). A finer k-mesh moved such values by under 0.01 eV on average (under 1%), and by 0.17 eV at most.", "Energies are electronic ones, extrapolated to no smearing, with no zero-point, thermal or entropy terms and no spin–orbit coupling. They hold for this slab and coverage, and the slab's size wasn't varied for this case."], "reacting_bonds": {"site_and_mechanism": "the two groups join and leave", "bonds_to_form": ["H145–H146"], "bonds_to_break": ["Si11–H145", "Si15–H146"]}, "outcome": "One saddle was found on the path.", "values": [{"quantity": "barrier", "definition": "The energy of the saddle less that of the surface before the step.", "eV": {"r²SCAN+rVV10": 1.97, "HSE06-D3(BJ)": 1.9, "rev-vdW-DF2": 1.75, "RPBE": 1.76}, "agreement": "The slab's 3 methods with dispersion span 0.22 eV, or 11% of r²SCAN+rVV10's value.", "zero_point_term_to_add_eV": {"r²SCAN+rVV10": -0.1}}, {"quantity": "reverse barrier", "definition": "The energy of the saddle less that of the path's end.", "eV": {"r²SCAN+rVV10": 0.26, "HSE06-D3(BJ)": 0.32, "rev-vdW-DF2": 0.3, "RPBE": 0.38}, "agreement": "The slab's 3 methods with dispersion span 0.06 eV, or 23% of r²SCAN+rVV10's value.", "zero_point_term_to_add_eV": {"r²SCAN+rVV10": 0.01}}, {"quantity": "reaction energy", "definition": "The energy of the products apart less that of the surface before the step. It's negative where the step releases energy. The surface after is the lowest of 3 relaxed forms.", "eV": {"r²SCAN+rVV10": 1.78, "HSE06-D3(BJ)": 1.69, "rev-vdW-DF2": 1.51, "RPBE": 1.35}, "agreement": "The slab's 3 methods with dispersion agree on the sign, and span 0.27 eV, or 15% of r²SCAN+rVV10's value. RPBE, without dispersion, has the same sign as r²SCAN+rVV10.", "zero_point_term_to_add_eV": {"r²SCAN+rVV10": -0.16}}, {"quantity": "reaction energy before anything leaves", "definition": "The energy of the path's end less that of the surface before the step.", "eV": {"r²SCAN+rVV10": 1.71, "HSE06-D3(BJ)": 1.58, "rev-vdW-DF2": 1.45, "RPBE": 1.39}, "agreement": "The slab's 3 methods with dispersion agree on the sign, and span 0.26 eV, or 15% of r²SCAN+rVV10's value. RPBE, without dispersion, has the same sign as r²SCAN+rVV10.", "zero_point_term_to_add_eV": {"r²SCAN+rVV10": -0.11}}, {"quantity": "desorption energy of what leaves", "definition": "The energy of the products apart less that of the path's end. It includes the surface's relaxation afterwards, and no barrier to it was searched for.", "eV": {"r²SCAN+rVV10": 0.07, "HSE06-D3(BJ)": 0.11, "rev-vdW-DF2": 0.06, "RPBE": -0.03}, "agreement": "The slab's 3 methods with dispersion agree on the sign, and span 0.05 eV.", "zero_point_term_to_add_eV": {"r²SCAN+rVV10": -0.05}}], "rate_constants": {"about": "log₁₀ of rates in s⁻¹ over one saddle at one site, by harmonic transition-state theory. Each takes its method's energies, and r²SCAN+rVV10's quantum vibrations of the atoms that the zero-point terms cover, with those under 50 cm⁻¹ raised to that. The spread is that of the methods with dispersion. It isn't the whole error, since tunnelling, other paths, anharmonic motion and the other atoms' entropy are left out. None is given where a barrier is too low for the theory, or from a molecule that the method binds by under 3kT. They haven't been checked against measurements, and aren't rates of growth or etching.", "tables": [{"of": "From the surface before the step over the saddle.", "rates": [{"celsius": 400, "log10_per_second": {"r²SCAN+rVV10": -0.9, "HSE06-D3(BJ)": -0.4, "rev-vdW-DF2": 0.7, "RPBE": 0.6}, "spread_in_decades": 1.6}, {"celsius": 600, "log10_per_second": {"r²SCAN+rVV10": 2.3, "HSE06-D3(BJ)": 2.8, "rev-vdW-DF2": 3.6, "RPBE": 3.6}, "spread_in_decades": 1.3}, {"celsius": 800, "log10_per_second": {"r²SCAN+rVV10": 4.4, "HSE06-D3(BJ)": 4.8, "rev-vdW-DF2": 5.5, "RPBE": 5.4}, "spread_in_decades": 1.1}, {"celsius": 1000, "log10_per_second": {"r²SCAN+rVV10": 5.8, "HSE06-D3(BJ)": 6.1, "rev-vdW-DF2": 6.7, "RPBE": 6.7}, "spread_in_decades": 0.9}]}]}, "notes": ["HSE06-D3(BJ)'s values are less sure, since the program warned of the surface before the step, the saddle, the path's end and the surface after the step (dispersion reference change)."], "states": {"about": "All of these are r²SCAN+rVV10's, unless a key names another method. An atom's number is its place in the cell, and a bonded neighbour is any atom within about 1.3 times the sum of the covalent radii, which at a saddle can be a mere contact. Energies count from the surface before the step, with any arriving gas far away. An imaginary wavenumber is from DFT's curvature along a direction that the optimiser's model gave, so its size is a lower limit. Stiff vibrations are the harmonic ones above 1300 cm⁻¹, of the atoms around the reacting bonds alone. Bader's charges are left out where their basins were doubtful, and on a slab with covalent bonds between like atoms, where their signs can mislead. Löwdin's are on another scale, and are too positive by the electrons that their orbitals miss, as their mean shows. A slab's gap and edges are those of the whole thin slab at its k-points, surface states and underside included, so they aren't the material's own. Those points omit Γ, so they can overstate even the slab's gap, and serve only to compare states. Where a molecule has no bound empty level, its LUMO is a state of its box. The dipole is the whole cell's, and is positive where its positive end is on top.", "in_order": [{"state": "the surface before the step", "is": "a minimum", "energy_eV": 0.0, "lengths_Å": {"H145–H146": 3.82, "Si11–H145": 1.49, "Si15–H146": 1.49}, "stiff_vibrations_per_cm": [2148, 2172], "bonded_neighbours_Å": {"Si11": "H145 1.49, Si27 2.34, Ge23 2.39, Ge12 2.51", "Si15": "H146 1.49, Si27 2.34, Si31 2.35, Si16 2.38", "H145": "Si11 1.49", "H146": "Si15 1.49"}, "loewdin_charges_e": {"Si11": 0.18, "Si15": 0.17, "H145": -0.05, "H146": -0.03, "mean of all atoms": 0.04}, "gap_eV": {"r²SCAN+rVV10": 0.71, "HSE06-D3(BJ)": 1.06}, "band_edges_from_the_vacuum_eV": {"r²SCAN+rVV10": {"highest_filled": -5.29, "lowest_empty": -4.58}, "HSE06-D3(BJ)": {"highest_filled": -5.42, "lowest_empty": -4.36}}, "dipole_e_Å": -0.21}, {"state": "the path's start", "is": "a minimum", "energy_eV": 0.0, "lengths_Å": {"H145–H146": 3.82, "Si11–H145": 1.49, "Si15–H146": 1.49}}, {"state": "the saddle", "is": "a saddle", "energy_eV": 1.97, "lengths_Å": {"H145–H146": 0.89, "Si11–H145": 1.92, "Si15–H146": 2.02}, "angles_deg": {"Si11–H145–H146": 129, "Si15–H146–H145": 137}, "imaginary_wavenumber_per_cm": 300, "stiff_vibrations_per_cm": [2066], "bonded_neighbours_Å": {"Si11": "Si27 2.32, Ge23 2.41, Ge12 2.50", "Si15": "Si27 2.34, Si16 2.36, Si31 2.39", "H145": "H146 0.89", "H146": "H145 0.89"}, "loewdin_charges_e": {"Si11": 0.2, "Si15": -0.06, "H145": -0.01, "H146": 0.05, "mean of all atoms": 0.04}, "gap_eV": {"r²SCAN+rVV10": 0.73, "HSE06-D3(BJ)": 1.11}, "dipole_e_Å": -0.2}, {"state": "the path's end", "is": "a minimum", "energy_eV": 1.71, "lengths_Å": {"H145–H146": 0.75, "Si11–H145": 2.86, "Si15–H146": 3.81}, "stiff_vibrations_per_cm": [4348], "bonded_neighbours_Å": {"Si11": "Si27 2.32, Ge23 2.35, Ge12 2.44", "Si15": "Si16 2.34, Si27 2.38, Si31 2.39", "H145": "H146 0.75", "H146": "H145 0.75"}, "loewdin_charges_e": {"Si11": 0.29, "Si15": -0.14, "H145": 0.04, "H146": 0.05, "mean of all atoms": 0.04}, "gap_eV": {"r²SCAN+rVV10": 0.71, "HSE06-D3(BJ)": 1.09}, "dipole_e_Å": -0.22}, {"state": "the surface after the step", "is": "a minimum", "bonded_neighbours_Å": {"Si11": "Si27 2.32, Ge23 2.35, Ge12 2.43", "Si15": "Si16 2.34, Si27 2.38, Si31 2.39"}, "loewdin_charges_e": {"Si11": 0.28, "Si15": -0.13, "mean of all atoms": 0.04}, "gap_eV": {"r²SCAN+rVV10": 0.7, "HSE06-D3(BJ)": 1.08}, "band_edges_from_the_vacuum_eV": {"r²SCAN+rVV10": {"highest_filled": -5.33, "lowest_empty": -4.63}, "HSE06-D3(BJ)": {"highest_filled": -5.48, "lowest_empty": -4.4}}, "dipole_e_Å": -0.25}, {"state": "the leaving gas", "is": "a molecule of H₂", "lengths_Å": {"H145–H146": 0.74}, "stiff_vibrations_per_cm": [4430], "bonded_neighbours_Å": {"H145": "H146 0.74", "H146": "H145 0.74"}, "loewdin_charges_e": {"H145": 0.04, "H146": 0.04, "mean of all atoms": 0.04}, "homo_lumo_gap_eV": {"r²SCAN+rVV10": 10.91, "HSE06-D3(BJ)": 11.49}}]}, "structures": {"about": "Positions in Å of the reacting groups and the atoms that hold them, with the vacuum along +z. The slab is periodic in its plane, so two bonded atoms may be printed a cell apart. The minima and saddles are r²SCAN+rVV10's.", "the path's start": "Si11 8.47 7.73 15.22; Ge12 10.96 7.68 15.55; Si15 8.39 11.53 15.09; Si16 10.74 11.49 14.67; Ge23 7.82 5.76 14.03; Si27 7.81 9.57 13.94; Si31 7.77 13.43 13.87; H145 7.80 7.77 16.56; H146 8.06 11.59 16.54", "the saddle": "Si11 8.61 7.85 15.01; Ge12 11.04 7.71 15.57; Si15 8.34 11.40 15.24; Si16 10.63 11.46 14.65; Ge23 7.79 5.76 14.11; Si27 7.84 9.66 13.77; Si31 7.77 13.35 13.97; H145 8.16 8.97 16.50; H146 8.14 9.86 16.54", "the path's end": "Si11 8.70 7.73 14.73; Ge12 11.00 7.69 15.56; Si15 8.32 11.54 15.42; Si16 10.54 11.50 14.68; Ge23 7.78 5.69 14.02; Si27 7.83 9.73 13.95; Si31 7.81 13.33 13.93; H145 7.46 7.57 17.31; H146 7.48 8.31 17.27"}, "run_times": ["relaxations with the learned potential PET-MAD and D3(BJ) (146 atoms): 48 s on 8 vCPUs (Intel Xeon).", "r²SCAN+rVV10 relaxation in our DFT code, with the learned potential PET-MAD choosing the steps, 8 runs (144 to 148 atoms): 44 to 212 s each on 16 vCPUs (AMD EPYC, Intel Xeon).", "r²SCAN+rVV10 single point in our DFT code, with a search for lower electronic states, 11 runs (144 to 146 atoms): 137 to 479 s each on 16 vCPUs (AMD EPYC, Intel Xeon).", "search for the step's paths with the learned potential PET-MAD and D3(BJ) (146 atoms): 650 s on 16 vCPUs (Intel Xeon).", "r²SCAN+rVV10 search for saddles and their ends in our DFT code, with the learned potential PET-MAD choosing the steps (146 atoms): 1,028 s on 16 vCPUs (AMD EPYC).", "r²SCAN+rVV10 relaxation of a molecule in our DFT code, with the learned potential PET-MAD choosing the steps (2 atoms): 26 s on 8 vCPUs (Intel Xeon).", "r²SCAN+rVV10 single point of a molecule in our DFT code, with a search for lower electronic states (2 atoms): 22 s on 8 vCPUs (AMD EPYC).", "rev-vdW-DF2 single point of a molecule in our DFT code, with a search for lower electronic states (2 atoms): 14 s on 8 vCPUs (AMD EPYC).", "RPBE single point of a molecule in our DFT code, with a search for lower electronic states (2 atoms): 9 s on 8 vCPUs (AMD EPYC).", "HSE06-D3(BJ) single point of a molecule in our DFT code, with a search for lower electronic states (2 atoms): 13 s on 8 vCPUs (AMD EPYC).", "rev-vdW-DF2 single point in our DFT code, with a search for lower electronic states (146 atoms): 68 s on 16 vCPUs (AMD EPYC).", "RPBE single point in our DFT code, with a search for lower electronic states (146 atoms): 76 s on 16 vCPUs (AMD EPYC).", "HSE06-D3(BJ) single point in our DFT code, with a search for lower electronic states (146 atoms): 28 s on one H200.", "rev-vdW-DF2 single points on 3 structures in our DFT code, with a search for lower electronic states (146 atoms): 171 s on 16 vCPUs (AMD EPYC).", "RPBE single points on 3 structures in our DFT code, with a search for lower electronic states (146 atoms): 263 s on 16 vCPUs (Intel Xeon).", "HSE06-D3(BJ) single points on 3 structures in our DFT code, with a search for lower electronic states (146 atoms): 68 s on one H200.", "r²SCAN+rVV10 force constants by finite differences in our DFT code, 4 runs (144 to 146 atoms): 436 to 673 s each on 16 vCPUs (AMD EPYC).", "r²SCAN+rVV10 force constants by finite differences in our DFT code (2 atoms): 28 s on 8 vCPUs (AMD EPYC)."]}